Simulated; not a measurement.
{"property": "adsorption energy", "adsorbate": "TaCl5", "adsorbate_name": "tantalum pentachloride", "adsorbate_formula": "Cl5Ta", "surface": "bare Ir(111)", "series": ["Adsorption of compounds of Ta on bare Ir(111), changing the ligands", "Adsorption of the compounds MCl5 on bare Ir(111), changing the central atom M", "Adsorption of TaCl5 on the close-packed faces of bare metals, changing the metal"], "definition": "The energy of the slab with one adsorbate, less those of the relaxed clean slab and the free adsorbate, so that a negative one means binding. It has no zero-point, thermal or spin–orbit term.", "method": "Plane-wave PAW DFT, with a dipole correction and Gaussian smearing of 0.2 eV, extrapolated to none. r²SCAN+rVV10 relaxed the slabs at a cutoff of 570 eV with a shifted 2×2 mesh, and their energies are single points with a shifted 3×3 mesh. rev-vdW-DF2 and vdW-DF2 each relaxed the lowest structure and its references again, with no search of its own (so a looser form may be lower in it) and with the slab scaled to its own lattice, at 510 eV (570 for vdW-DF2). The free adsorbate is in a box, at Γ with 0.01 eV of smearing. The DFT code's cutoffs are the middle of a smooth edge, and its single points have its search for lower electronic states. The slab's runs have no spin.", "slab": "The slab was cut from the bulk crystal, with 4 atomic layers. The lowest 2 are held at the bulk's places. Its cell has 64 Ir, and one adsorbate on one side, which is 0.98 per nm².", "search": "The learned potential PET-MAD with D3 and another learned potential proposed poses from 208 starts and 48 further moves. DFT took a few steps in 10 trials, and went on to relax 3. The search was for the whole molecule, and didn't look for its reactions, whose products may lie much lower. Starts were put in contact, so a barrier may lie between the gas and a structure here.", "known_errors": "Against 16 measured energies of NH₃ and small organic molecules on Cu, Ag, Au and Pt, r²SCAN+rVV10 failed our check. It missed them by 0.22 eV on average (31% of their mean), always binding too strongly, and changes between like cases by 0.22 eV (42%). The other methods' errors in the energies were 11% in rev-vdW-DF2, 34% in vdW-DF2 and 55% in RPBE (4 cases). None of those adsorbates had Cl or Ta. Against the RPA on its own structures, on Cu, Ru, Mo and TiN, r²SCAN+rVV10 bound molecules more strongly by 0.42 eV on average (44%, in 38 cases), and atoms and radicals by 0.45 eV (12%, in 17). rev-vdW-DF2 did so by 21% and 13%. In 70 random cases, two searches that were at least as thorough as this one differed by over 0.05 eV in five (by up to 1.2 eV, or about 50%), and in a sixth only one of them found a minimum with the molecule whole. So a lower structure is missed in a few per cent or more. In 25 cases, 1.3 to 2 times the area moved the energy by 0.02 eV on average (1%), and 0.19 at most. On ten metallic faces two more held layers moved CO's and O's energies by 0.06 eV on average (2%), and by 0.13 at most. ", "adsorption_energy_eV": {"r²SCAN+rVV10": -2.84, "rev-vdW-DF2": -2.35}, "log10_of_the_desorption_rate_per_s": {"about": "Only an estimate, which takes the binding energy for the barrier. Its prefactor of 1e16 per second is assumed, and could be off by two or three powers of ten. Each 0.1 eV of error in the energy is about another, and r²SCAN+rVV10 mostly binds too strongly, so the true rate is probably higher, and may lie outside the range. A reaction may come first.", "150 °C": {"r²SCAN+rVV10": -18, "range_over_the_functionals": [-18, 4]}, "300 °C": {"r²SCAN+rVV10": -9, "range_over_the_functionals": [-9, 7]}}, "in_r²SCAN+rVV10": {"geometry": {"about": "A bond here is a distance within 0.4 Å of the sum of two covalent radii, or 0.3 Å with H.", "binding": "Its Ta is bonded to 3 Ir of the surface; 4 of its Cl are each bonded to 1 Ir of the surface.", "bonds_to_the_surface": {"adsorbate Ta (which had bonds to 5 Cl) to surface Ir": {"ang": [2.51, 2.91, 2.91], "bond_index_ICOBI": [0.87, 0.3, 0.3]}, "adsorbate Cl (which had bonds to 1 Ta) to surface Ir": {"ang": [2.41, 2.41, 2.43, 2.43], "bond_index_ICOBI": [0.35, 0.35, 0.31, 0.31]}}, "height_of_its_lowest_Ta_over_the_outermost_Ir_ang": 2.28, "its_most_changed_bonds_free_and_adsorbed_ang": {"Ta–Cl": [[2.267, 2.556], [2.319, 2.556], [2.267, 2.443], [2.319, 2.443]]}, "largest_move_in_the_slab_but_for_H_ang": {"Ir": 0.14}, "shortest_distance_to_its_periodic_images_ang": 6.35}, "parts_of_the_energy_eV": {"straining_the_slab": 0.37, "straining_the_adsorbate": 3.31, "between_its_periodic_images_without_the_slab": 0.0, "joining_the_two_in_those_shapes": -6.52}, "rVV10's_term_within_the_whole_eV": -1.01, "bader_charges_e": {"net_on_the_adsorbate's_atoms": -0.22, "at_its_closest_bonds_before_and_after": {"adsorbate Ta (which had bonds to 5 Cl)": [2.56, 2.21], "adsorbate Cl (which had bonds to 1 Ta)": [-0.54, -0.47], "surface Ir": [-0.07, -0.32]}}, "dipole_of_the_free_adsorbate_debye": 0.01, "work_function_clean_and_covered_eV": [5.63, 5.68], "d_band_centre_of_the_clean_site_from_the_fermi_level_eV": {"Ir": -2.32}, "vibrations": {"about": "Harmonic and unscaled. The slab is fixed but for atoms bonded to the adsorbate (unless 6.5 or more times as heavy as their partner), so some modes are partly the slab's. The zero-point change is with all of it fixed. The adsorbed list has only modes with over 12% of their kinetic energy on the adsorbate. Modes against the surface are rough, and those under 100 cm⁻¹ aren't listed.", "free_per_cm": [406, 405, 405, 365, 332, 188, 187, 167, 141, 141], "adsorbed_per_cm": [355, 299, 278, 269, 268, 234, 225, 221, 198, 192, 173, 158, 155, 140, 137, 136, 126, 125, 122, 117, 105, 102, 100], "change_of_zero_point_energy_on_adsorption_eV": 0.03}, "other_relaxed_structures": [{"binding": "Its Ta is bonded to 3 Ir of the surface; 4 of its Cl are each bonded to 1 Ir of the surface.", "closest_bonds": ["adsorbate Ta (which had bonds to 5 Cl) to surface Ir, 2.50 Å", "adsorbate Ta (which had bonds to 5 Cl) to surface Ir, 2.94 Å"], "energy_from_the_same_zero_eV": -2.77}, {"binding": "Its Ta is bonded to 2 Ir of the surface; 4 of its Cl are each bonded to 1 Ir of the surface.", "closest_bonds": ["adsorbate Ta (which had bonds to 5 Cl) to surface Ir, 2.47 Å", "adsorbate Ta (which had bonds to 5 Cl) to surface Ir, 3.02 Å"], "energy_from_the_same_zero_eV": -2.7}], "structure": {"about": "In Å, from the slab's nearest atom, with z along the outward normal.", "cell_ang": [[10.844, 0.0, 0.0], [-5.422, 9.391, 0.0], [0.0, 0.0, 28.0]], "adsorbate": ["Ta -2.27 -1.84 2.22", "Cl -1.74 -2.14 4.47", "Cl -3.08 0.46 2.43", "Cl -2.34 -4.39 2.35", "Cl -4.66 -2.28 2.43", "Cl -0.10 -0.50 2.35"], "nearest_atoms_of_the_slab": ["Ir 0.00 0.00 0.00", "Ir -2.73 -4.72 0.00", "Ir -2.77 0.04 0.06", "Ir -4.15 -2.35 0.06", "Ir -1.34 -2.37 -0.04", "Ir -6.84 -2.35 -0.09", "Ir -4.11 2.38 -0.09", "Ir -0.01 -4.70 -0.09", "Ir 1.34 -2.37 -0.09", "Ir -5.50 0.03 -0.10", "Ir -5.49 -4.71 -0.08", "Ir -1.39 2.38 -0.08", "Ir -1.39 -7.06 -0.08", "Ir 2.69 0.01 -0.08"]}}, "as_the_other_functionals_relaxed_it": {"rev-vdW-DF2": {"lattice_longer_by_percent": 0.6, "bond_from_its_Ta_to_Ir_ang": 2.53}, "vdW-DF2": {"lattice_longer_by_percent": 4.0, "bond_from_its_Ta_to_Ir_ang": 2.56}}, "orbital_levels_from_the_vacuum_eV": {"about": "An empty level within 1.2 eV of the vacuum is left out.", "r²SCAN+rVV10": {"free_adsorbate": {"highest_filled": -8.12, "lowest_empty": -4.33}}}, "runs_below": "They are those on the slab with its adsorbate, and any that ran out of memory. The references' had like inputs, and are left out with their warnings. The first steps were stopped after six on purpose, which the DFT code can call a failure.", "run_times": ["relaxations with a learned potential, and not DFT (70 atoms): 20 s on one shared H100.", "search for poses with the learned potential PET-MAD-S 1.6.0 and D3 (70 atoms): 758 s on 16 vCPUs (AMD EPYC).", "r²SCAN+rVV10 first steps from several poses in the DFT code, 3 runs (70 atoms): 404 to 1,000 s each on 8 vCPUs (AMD EPYC).", "r²SCAN+rVV10 relaxation, 2 runs (70 atoms): 164 to 245 s each on 8 vCPUs (AMD EPYC).", "r²SCAN+rVV10 forces at displaced structures, for vibrations, in the DFT code (70 atoms): 6,589 s on 8 vCPUs (AMD EPYC).", "r²SCAN+rVV10 single point, 3 runs (70 atoms): 537 to 813 s each on 8 vCPUs (AMD EPYC, Intel Xeon).", "rev-vdW-DF2 relaxation (70 atoms): 117 s on 8 vCPUs (AMD EPYC).", "rev-vdW-DF2 single point (70 atoms): 122 s on 8 vCPUs (AMD EPYC).", "vdW-DF2 relaxation (70 atoms): 220 s on 8 vCPUs (AMD EPYC).", "vdW-DF2 single point (70 atoms): 114 s on 8 vCPUs (AMD EPYC)."]}